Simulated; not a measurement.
{"property": "hyperfine couplings of a paramagnetic defect, as ESR and ENDOR would see them", "host": "bixbyite Y₂O₃", "formula": "Y2O3", "defect": "Ca on a site of Y next to F on a site of O", "symbol": "Ca_Y–F_O", "charge": -1, "spin_S": "1/2", "lies_on": "site 1 of Y's 2 kinds (6 O at a mean 2.28 Å in the crystal)", "method": "Every coupling is calculated by DFT, and not measured, in the plane-wave PAW program VASP 6.6.1 (a patched build), with the tensors as in Szász, Hornos, Marsman and Gali (Phys. Rev. B 88, 075202). Each is under its method's name: the screened hybrid HSE06; DD-PBE0, an unscreened hybrid with a share of 1/ε∞ = 0.267 of exact exchange (with ε∞ from r²SCAN in our DFT code); the meta-GGA r²SCAN; or the GGA PBEsol. With less exact exchange a trapped carrier tends to spread further. The cell has 160 sites, on r²SCAN's lattice from our DFT code, with the Γ point alone, a cutoff of 400 eV and the PAW files Ca_sv_GW, F, O and Y_sv. The starting structure and the spin came from an earlier search over sites, shapes and spins, in r²SCAN and HSE06 in our DFT code. HSE06 relaxed it at that spin, aiming at forces under 0.05 eV/Å. Each method was then made self-consistent at that one structure and spin, from HSE06's orbitals. The contact term includes VASP's perturbative term for the core's polarisation at F and O, which VASP finds with a GGA's potential in every method. It leaves out the frozen core's polarisation at Ca and Y. The calculation is scalar-relativistic, with no spin–orbit coupling, and so has no g shift and no orbital term. It has no vibrations either. Nuclear spins, moments and abundances are from EasySpin's table, after Stone (IAEA INDC(NDS)-0658 and 0650).", "lab_check": "Couplings of a host's own d metal, or of a guest like it, with spin in its d shell are hardly checked, and may be as poor as those of other transition metals. For transition-metal guests' own nuclei, the method missed its check against 28 measured couplings: HSE06's median error in a coupling's size was 39%, with 8 within 30%. DD-PBE0's was 39%, r²SCAN's 51% and PBEsol's 48%. Even the 16 d³ and d⁵ ions of V to Fe, which have little orbital moment, were all too small in size in HSE06, by 30 to 57%. The 5 d⁷ and d⁸ ions of Co, Ni and Cu, whose orbital term is left out, were all too large, by 15 to 216%. For nuclei other than transition-metal guests' own, the method passed its check against 73 measured couplings of 45 centres: HSE06's median error in a coupling's size was 7%, with 65 within 30%. DD-PBE0's was 7%, r²SCAN's 10% and PBEsol's 19%. HSE06's median error in 16 measured quadrupole couplings' sizes was 8%, and 58 of 71 centres had the point group of their source's model. Signs weren't checked, and many of the measured values were read from abstracts or from others' tables. Another 8 measured centres have no finished calculation.", "known_error": "In tests in HSE06 on a few centres, the largest coupling of the atom with the most spin changed by up to 7% in a cell twice as large (5 centres, in SiC, AlN, Si₃N₄ and HfO₂), by up to 3% with a higher cutoff and finer grids (9 centres), and by under 1% when relaxed further (10). In the first two of those tests, weaker couplings changed by up to 11% and 6%. All of those were at the Γ point. For five more centres in smaller cells of InGaZnO₄, In₂O₃ and ZnO, three of them at a mean-value point, the higher cutoff and finer grids changed none by over 4%. In narrower gaps the spin reaches further, and the errors are larger: for Se⁺ in Si, in PBEsol, 512 sites on a mesh changed the nearest Si's coupling by about 20%, and a weaker one by over a factor of two. Each PAW file was tested on a few small radicals or free ions, against all-electron X2C in PySCF in the same functional, with the coupling's operator by our own code. Each isotope below has VASP's error in a for the worst test with s-like spin, and for the worst with pure p or d spin, whose a comes from polarisation alone, where there was such a test. Those errors are percentages of the all-electron HSE06 value, and a positive one lies on the side away from zero. With p or d spin, much of r²SCAN's and PBEsol's difference from HSE06 in a is this error in the core's treatment, so b and the atoms' spins compare the functionals more fairly. The field gradients weren't tested in that way. Quadrupole couplings of B, Zn, Ga, Ge and In may be somewhat off. Searching 61 defects again, with three times the random moves, found a lower state at 7 of their 183 stable charges (4%).", "definitions": "Couplings are for H = S·A·I, with the state's whole spin S, and include the sign of the isotope's magnetic moment. The isotropic part a is the contact term. The axial part b is half of the dipolar principal value of largest size, so an axial tensor has a + 2b along its axis and a − b across it. At g = 2, 28.0 MHz splits a line by 1 mT. Vzz is the electric field gradient's principal value of largest size, and η is |Vxx − Vyy|/|Vzz|. In the methods other than HSE06, b and Vzz are from the principal values whose axes lie nearest to HSE06's. An atom's spin is the net spin, in electrons, of all the space that is nearer to it than to any other atom, so a vacancy's is shared among its neighbours. The parts by angular momentum are those within its PAW sphere, which misses much of a diffuse orbital and can take in some of a neighbour's. Places are in Å from the defect's middle. They and the axes are in the Cartesian frame of the primitive cell below. A small v is a vacancy.", "notes": ["Spin lies in the d shell of Y. Except in high-spin d⁵ and octahedral d³, the missing orbital term can change its couplings by up to a factor of three, or even their sign."], "structure_in_HSE06": {"in_words": "One Ca lies on a 6-fold site of Y, with 5 O at 2.27 to 2.38 Å and 1 F at 2.30 Å. One F lies on a 4-fold site of O, with 1 Ca at 2.30 Å, 3 Y at 2.34 to 2.42 Å and 4 O at 2.85 to 2.94 Å. Those two atoms are 2.30 Å apart.", "atoms_as_element_x_y_z_spin": ["Ca -0.49 0.73 0.74 0.00", "F 0.49 -0.73 -0.74 0.09", "O -1.59 2.19 2.09 0.00", "Y -0.42 -2.15 -2.36 0.15", "O 0.96 -0.49 2.14 0.00", "O -1.88 1.74 -0.88 0.00", "O -2.00 -0.77 1.76 0.00", "Y 1.88 0.70 -2.03 0.00", "O 1.09 2.04 -0.47 0.00", "Y 2.19 -1.75 0.65 0.14", "O 1.04 -0.77 -3.55 0.01", "O 3.41 -0.43 -0.83 0.01", "O -1.57 -3.15 -0.75 0.05"]}, "spin_on_all_atoms_by_element": {"HSE06": {"Ca": 0.0, "F": 0.09, "O": 0.34, "Y": 0.57}, "DD-PBE0": {"Ca": 0.0, "F": 0.09, "O": 0.34, "Y": 0.56}, "r²SCAN": {"Ca": 0.0, "F": 0.09, "O": 0.35, "Y": 0.56}, "PBEsol": {"Ca": 0.0, "F": 0.08, "O": 0.36, "Y": 0.56}}, "isotopes": {"¹⁹F": {"I": "1/2", "γ/2π_MHz/T": 40.078, "natural_abundance_percent": 100.0, "tests_on_radicals": {"with s-like spin": {"all_electron_a_in_HSE06_MHz": 999, "VASP's_error_percent": {"HSE06": -1, "r²SCAN": 7, "PBEsol": 0}}, "with pure p spin": {"all_electron_a_in_HSE06_MHz": 153, "VASP's_error_percent": {"HSE06": 32, "r²SCAN": 205, "PBEsol": 59}}, "VASP's_error_in_b_in_HSE06_percent": 1}}, "⁴³Ca": {"I": "7/2", "γ/2π_MHz/T": -2.869, "Q_barn": -0.0408, "natural_abundance_percent": 0.135, "tests_on_radicals": {"with s-like spin": {"all_electron_a_in_HSE06_MHz": -299, "VASP's_error_percent": {"HSE06": 2, "r²SCAN": 3, "PBEsol": 3}}, "VASP's_error_in_b_in_HSE06_percent": -3}}, "⁸⁹Y": {"I": "1/2", "γ/2π_MHz/T": -2.095, "natural_abundance_percent": 100.0, "tests_on_radicals": {"with pure d spin": "none", "with s-like spin": {"all_electron_a_in_HSE06_MHz": -782, "VASP's_error_percent": {"HSE06": 3, "r²SCAN": 4, "PBEsol": 3}}, "VASP's_error_in_b_in_HSE06_percent": 8}}, "¹⁷O": {"I": "5/2", "γ/2π_MHz/T": -5.774, "Q_barn": -0.0256, "natural_abundance_percent": 0.038, "tests_on_radicals": {"with s-like spin": {"all_electron_a_in_HSE06_MHz": -275, "VASP's_error_percent": {"HSE06": 3, "r²SCAN": 15, "PBEsol": 6}}, "with pure p spin": {"all_electron_a_in_HSE06_MHz": -58.8, "VASP's_error_percent": {"HSE06": 5, "r²SCAN": 69, "PBEsol": 19}}, "VASP's_error_in_b_in_HSE06_percent": 2}}}, "about_the_shells": "No symmetry was imposed on the runs. The approximate point group has those of the crystal's operations that keep the nearby atoms within 0.07 Å (0.2 Å in a flexible network, if its bonds match), and the main spins and their couplings within 15%, in HSE06 or on a mesh if one was run. Spins and tensors are averaged over it, since the supercell and its k-point often have less symmetry than the defect. Where they split like nuclei by more than that, the group found is too low. A shell is the nuclei of one element that lie about as far from the defect's middle and whose principal values match within about 5% of the largest, by symmetry or by chance. Its values are their mean, and its place, neighbours and axis are those of one of them. Only the defect's own atoms, those with the most spin and the most strongly coupled are given, and none that lies nearly as close to the defect's image in the next cell. The values are for one frozen structure, whose spin can be gathered on fewer atoms than ESR finds. A real centre that hops or tunnels between like distortions shows their average, and one on another of the host's sites may differ.", "approximate_point_group": "C1", "shells": [{"nucleus": "¹⁹F", "count": 1, "role": "the defect's own", "place_Å": "0.49 -0.73 -0.74", "from_the_nearest_atom_with_the_most_spin_Å": 2.34, "neighbours": "1 Ca at 2.30 Å and 3 Y at 2.34 to 2.42 Å", "spin_on_each_atom": {"HSE06": 0.092, "DD-PBE0": 0.093, "r²SCAN": 0.088, "PBEsol": 0.082}, "spin_in_its_sphere_in_HSE06": {"s": 0.002, "p": 0.012}, "isotropic_a_MHz": {"HSE06": 205, "DD-PBE0": 209, "r²SCAN": 208, "PBEsol": 195}, "core's_part_of_a_in_HSE06_MHz": -16.3, "axial_b_MHz": {"HSE06": 30.4, "DD-PBE0": 30.9, "r²SCAN": 33.0, "PBEsol": 25.4}, "principal_values_in_HSE06_MHz": [266, 176, 173], "axis_of_b_in_HSE06": "-0.36 0.93 0.08"}, {"nucleus": "⁴³Ca", "count": 1, "role": "the defect's own", "place_Å": "-0.49 0.73 0.74", "from_the_nearest_atom_with_the_most_spin_Å": 4.24, "neighbours": "5 O at 2.27 to 2.38 Å and 1 F at 2.30 Å", "spin_on_each_atom": {"HSE06": 0.001, "DD-PBE0": 0.001, "r²SCAN": 0.001, "PBEsol": 0.002}, "spin_in_its_sphere_in_HSE06": {"s": 0.001}, "isotropic_a_MHz": {"HSE06": -1.88, "DD-PBE0": -1.81, "r²SCAN": -2.09, "PBEsol": -3.47}, "axial_b_MHz": {"HSE06": -0.09, "DD-PBE0": -0.09, "r²SCAN": -0.09, "PBEsol": -0.08}, "principal_values_in_HSE06_MHz": [-2.06, -1.8, -1.78], "axis_of_b_in_HSE06": "-0.37 0.83 0.42", "quadrupole_coupling_eQVzz/h_MHz": {"HSE06": -4.08, "DD-PBE0": -4.07, "r²SCAN": -4.05, "PBEsol": -3.86}, "η_in_HSE06": 0.07}, {"nucleus": "⁸⁹Y", "count": 1, "role": "the one with the most spin in HSE06", "place_Å": "-0.42 -2.15 -2.36", "neighbours": "5 O at 2.23 to 2.35 Å and 1 F at 2.34 Å", "spin_on_each_atom": {"HSE06": 0.151, "DD-PBE0": 0.152, "r²SCAN": 0.149, "PBEsol": 0.137}, "spin_in_its_sphere_in_HSE06": {"s": 0.008, "p": 0.026, "d": 0.071, "f": 0.004}, "isotropic_a_MHz": {"HSE06": -35.5, "DD-PBE0": -35.9, "r²SCAN": -33.4, "PBEsol": -36.8}, "axial_b_MHz": {"HSE06": -3.4, "DD-PBE0": -3.47, "r²SCAN": -3.66, "PBEsol": -3.0}, "principal_values_in_HSE06_MHz": [-42.3, -32.7, -31.6], "axis_of_b_in_HSE06": "0.75 -0.35 0.57"}, {"nucleus": "⁸⁹Y", "count": 1, "place_Å": "2.19 -1.75 0.65", "from_the_nearest_atom_with_the_most_spin_Å": 4.0, "neighbours": "5 O at 2.22 to 2.33 Å and 1 F at 2.42 Å", "spin_on_each_atom": {"HSE06": 0.135, "DD-PBE0": 0.136, "r²SCAN": 0.132, "PBEsol": 0.122}, "spin_in_its_sphere_in_HSE06": {"s": 0.008, "p": 0.026, "d": 0.058, "f": 0.004}, "isotropic_a_MHz": {"HSE06": -32.9, "DD-PBE0": -33.3, "r²SCAN": -31.5, "PBEsol": -34.1}, "axial_b_MHz": {"HSE06": -3.45, "DD-PBE0": -3.52, "r²SCAN": -3.76, "PBEsol": -3.02}, "principal_values_in_HSE06_MHz": [-39.8, -29.9, -29.1], "axis_of_b_in_HSE06": "0.56 0.40 0.72"}, {"nucleus": "⁸⁹Y", "count": 1, "place_Å": "2.49 -4.59 -1.93", "from_the_nearest_atom_with_the_most_spin_Å": 3.82, "neighbours": "6 O at 2.24 to 2.38 Å", "spin_on_each_atom": {"HSE06": 0.137, "DD-PBE0": 0.137, "r²SCAN": 0.134, "PBEsol": 0.125}, "spin_in_its_sphere_in_HSE06": {"s": 0.006, "p": 0.02, "d": 0.061, "f": 0.004}, "isotropic_a_MHz": {"HSE06": -24.0, "DD-PBE0": -24.3, "r²SCAN": -21.4, "PBEsol": -25.8}, "axial_b_MHz": {"HSE06": -2.76, "DD-PBE0": -2.81, "r²SCAN": -2.93, "PBEsol": -2.46}, "principal_values_in_HSE06_MHz": [-29.6, -21.9, -20.7], "axis_of_b_in_HSE06": "-0.49 0.72 0.49"}, {"nucleus": "⁸⁹Y", "count": 1, "place_Å": "-0.39 -4.60 0.58", "from_the_nearest_atom_with_the_most_spin_Å": 3.83, "neighbours": "6 O at 2.27 to 2.34 Å", "spin_on_each_atom": {"HSE06": 0.115, "DD-PBE0": 0.114, "r²SCAN": 0.116, "PBEsol": 0.113}, "spin_in_its_sphere_in_HSE06": {"s": 0.006, "p": 0.012, "d": 0.059, "f": 0.002}, "isotropic_a_MHz": {"HSE06": -25.5, "DD-PBE0": -25.4, "r²SCAN": -23.6, "PBEsol": -31.9}, "axial_b_MHz": {"HSE06": -1.37, "DD-PBE0": -1.41, "r²SCAN": -1.33, "PBEsol": -1.26}, "principal_values_in_HSE06_MHz": [-28.2, -24.2, -24.1], "axis_of_b_in_HSE06": "0.58 0.58 -0.57"}, {"nucleus": "¹⁷O", "count": 1, "place_Å": "3.48 -3.29 -0.32", "from_the_nearest_atom_with_the_most_spin_Å": 4.55, "neighbours": "4 Y at 2.21 to 2.30 Å", "spin_on_each_atom": {"HSE06": 0.068, "DD-PBE0": 0.068, "r²SCAN": 0.066, "PBEsol": 0.06}, "spin_in_its_sphere_in_HSE06": {"s": 0.002, "p": 0.014}, "isotropic_a_MHz": {"HSE06": -15.8, "DD-PBE0": -16.2, "r²SCAN": -17.8, "PBEsol": -13.8}, "core's_part_of_a_in_HSE06_MHz": 2.24, "axial_b_MHz": {"HSE06": -3.53, "DD-PBE0": -3.61, "r²SCAN": -3.91, "PBEsol": -2.91}, "principal_values_in_HSE06_MHz": [-22.8, -12.4, -12.1], "axis_of_b_in_HSE06": "0.93 -0.22 0.29", "quadrupole_coupling_eQVzz/h_MHz": {"HSE06": -1.07, "DD-PBE0": -1.08, "r²SCAN": -1.13, "PBEsol": -1.07}, "η_in_HSE06": 0.97}, {"nucleus": "¹⁷O", "count": 1, "place_Å": "0.92 -3.70 -3.29", "from_the_nearest_atom_with_the_most_spin_Å": 2.25, "neighbours": "4 Y at 2.21 to 2.28 Å", "spin_on_each_atom": {"HSE06": 0.067, "DD-PBE0": 0.068, "r²SCAN": 0.066, "PBEsol": 0.06}, "spin_in_its_sphere_in_HSE06": {"s": 0.002, "p": 0.014}, "isotropic_a_MHz": {"HSE06": -14.4, "DD-PBE0": -14.8, "r²SCAN": -16.5, "PBEsol": -12.4}, "core's_part_of_a_in_HSE06_MHz": 2.26, "axial_b_MHz": {"HSE06": -3.59, "DD-PBE0": -3.68, "r²SCAN": -3.96, "PBEsol": -2.97}, "principal_values_in_HSE06_MHz": [-21.6, -11.0, -10.7], "axis_of_b_in_HSE06": "0.22 0.30 0.93", "quadrupole_coupling_eQVzz/h_MHz": {"HSE06": 0.84, "DD-PBE0": 0.86, "r²SCAN": 0.89, "PBEsol": 0.79}, "η_in_HSE06": 1.0}], "agreement_between_methods": {"about": "Each is against HSE06. The overlap is 1 − Σ|s − s′|/Σ(|s| + |s′|) over all atoms, and is 1 where their spins are the same. The counts and the mean are over the shells above that have a principal value of 5 MHz or more in HSE06, and the mean is of the changes' sizes, in the principal value whose axis lies nearest to that of HSE06's largest. DD-PBE0 has nearly HSE06's share of exact exchange in this host, so their agreement is little test.", "DD-PBE0": {"overlap_of_the_atoms'_spins": 1.0, "shells_with_the_same_sign_of_a": "7 of 7", "same_strongest_shell": true, "mean_change_in_the_largest_principal_value_percent": 2}, "r²SCAN": {"overlap_of_the_atoms'_spins": 0.98, "shells_with_the_same_sign_of_a": "7 of 7", "same_strongest_shell": true, "mean_change_in_the_largest_principal_value_percent": 7}, "PBEsol": {"overlap_of_the_atoms'_spins": 0.92, "shells_with_the_same_sign_of_a": "7 of 7", "same_strongest_shell": true, "mean_change_in_the_largest_principal_value_percent": 9}}, "host_crystal": {"space_group": "Ia-3", "primitive_cell_Å": ["5.3045 5.3045 5.3045", "5.3045 -5.3045 -5.3045", "-5.3045 5.3045 -5.3045"], "supercell_matrix": [[-1, 1, 0], [0, -1, 1], [1, 2, 1]], "nearest_image_Å": 15}, "run_times": ["a rough start in PBEsol or PBEsol+U, an HSE06 relaxation, and the couplings in HSE06 and then in the three other methods, in VASP (160 atoms): 5,303 s on 32 vCPUs (AMD EPYC)."]}